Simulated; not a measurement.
{"title": "A matched pair for the selective deposition of HfO₂: HfCl₄, with MeSH as the inhibitor, on W(110) and on SiO₂", "precursor": "HfCl₄ [hafnium tetrachloride]", "inhibitor": "MeSH [methanethiol]", "co-reactant": "H₂O [water]", "series": ["Selective deposition: HfCl₄ [hafnium tetrachloride], after each inhibitor, on two surfaces. The first is bare W(110), and the second is amorphous SiO₂ with 4.1 OH per nm²"], "method": "Plane-wave PAW DFT, on periodic slabs. Learned potentials quenched any glass and proposed the poses and paths, and r²SCAN+rVV10 refined the lowest, so it gives the structures, bond lengths and charges. The other functionals' energies are single points on those structures, with hybrids only where the slab has a gap. A lower pose or path may exist, and only a few sorts of first reaction were searched. On a layer those were up to three sorts at what is left of the surface, and one attack on the inhibitor.", "known_errors": "Such calculations failed our test of whether they predict a measured selectivity. A kinetic rule, which we fixed beforehand, turned their energies into a call of growth on one surface, on the other, or with no selectivity. It was right for 22 of 50 published cases (44%), where always saying “no selectivity” is right for 25. Of the 25 selective cases it got 6 and had 3 backwards, and it called 9 of the other 25 selective. Where all the functionals agreed it was right for 19 of 38. On 24 further cases it got 11, as does that same guess. This tests the slabs, the energies and that rule together, and says nothing of any one energy's accuracy. The simpler comparisons of rates that are given here weren't tested themselves, and neither they nor the methods' agreement should be read as a forecast of whether or where a film grows. Each surface is one small, ideal patch, which is taken to stay as it is. A rate is that of the most reactive site that was found, however scarce, so a face with few such sites can seem as reactive as one with many. Steps, grain boundaries, dirt, later reactions, the precursor's decomposition in the gas and the growth of nuclei are left out, so a ratio of first steps' rates isn't a film's selectivity. This method's transition states missed our check against measurements: r²SCAN+rVV10 put 18 of 19, mostly of small molecules on silicon and metals, lower against the gas than experiments do, and was off by 0.38 eV on average (76% of their mean size, or 3.7 decades in a rate at 250 °C), and rev-vdW-DF2 by 0.30 eV (59%). A second check judged r²SCAN+rVV10's mean errors by pass marks that we fixed beforehand. Its measurements are mostly of small molecules, and its desorptions mostly of weakly bound ones, near 200 K. The 55 free-energy barriers to desorption from metals were 22% off, mostly too high, which passes, but is no better than guessing one value for all (rev-vdW-DF2 was 30% off, mostly too low, and misses). Without Au and Ag r²SCAN+rVV10's error is 32%, which would miss. The 31 on bare oxides and graphite were 18% off, which passes (rev-vdW-DF2 was 29% off, and misses). The 20 prefactors of desorption were 1.5 decades off, mostly too high, which only just passes, but is no better than guessing one value for all. The 16 free-energy barriers to a first reaction on metals were 26% off, mostly too low, which misses (rev-vdW-DF2 was 26% off, mostly too low, and misses). The 14 free-energy barriers to a layer's decomposition on metals were 51% off, mostly too high, which misses, and is no better than guessing one value for all (rev-vdW-DF2 was 50% off, and misses). The worst was four times too high, in a perfect layer that left its fragments no free site, and 3 more layers gave no value. The 10 chances that a precursor reacts at a collision were 4.2 decades off, too high in 8, which misses, and is no better than guessing one value for all (rev-vdW-DF2 was 4.0 decades off, too high in 8, and misses). About half of those references are our estimates from the dose that saturates a face, whereas the calculation is for its best site. The 12 chances that H₂ or CH₄ reacts at a collision with a metal were 1.6 decades off, too high in 12, which passes (rev-vdW-DF2 was 1.0 decades off, too high in 10, and passes). The 43 full layers' densities were 27% off, which misses. On metals the outcome was right for 42 of 43 molecules that react on heating, and 18 of 27 that leave whole, which misses. Another 5 of its slowest cases hadn't ended. No rate was checked for a precursor of Mo, Ru or Hf, on a native oxide, or for any precursor on a layer. The SiO₂ slab isn't in its lowest form. The values here count from the slab as it was prepared, unless they say otherwise.", "definitions": "Energies are electronic ones, in eV, with no zero-point term. A binding energy, a top and a reaction energy count from the surface and the molecule apart, and are negative where they lie lower. A reaction's top is its highest saddle, or what stands in for one, and its products may lie higher still. Its barrier is that top above the whole molecule's bound state, as it's given. No barrier was searched between that state and the gas or a path's start, so the desorption barrier is taken as the binding's size. A reaction's values are those of the site where its path was followed, and its product may lie lower at another. A table of the fastest reaction's rates takes each method's own fastest at each temperature. But on a layer each reaction's way in from the gas was followed too, and gives the top where it's the harder step. A layer's loss counts from the intact layer, with any co-reactant apart. It's that of one of the better-held molecules, so a weaker one may go sooner, and the last ones later. A method that has no value for it is given r²SCAN+rVV10's in the fates. Those and the uptakes are a freshly dosed layer's, before any co-reactant. A star marks what is bound to the surface, and ·H a molecule or ligand that has taken up a hydrogen.", "rates": {"about": "Rates are by transition-state theory, from each named method's energies on r²SCAN+rVV10's structures, with a value for each temperature. The spread is the range of the methods' logarithms. rev-vdW-DF2 and optB88-vdW are close kin, so their agreement shows little. Gases are ideal, with their translation, rigid rotation, symmetry number and spin. Calculated vibrations are r²SCAN+rVV10's harmonic ones, of the whole molecule and of the surface's light atoms that it engages. A small imaginary one counts as real, and any under 50 cm⁻¹ is raised to that. Vibrations from the clean face are r²SCAN+rVV10's harmonic ones for the same sort of state without the inhibitor, so they leave out any entropy that crowding takes. Estimated vibrations come from a rule of ours, which turns a gas's rigid motions into soft vibrations and is fitted to calculated ones, so their prefactors are only typical ones. On 919 calculated states, most of them outside that fit, it misses the free energy's thermal part by 12% on average (about 13-fold in a rate at 280 °C), and by far more with bulky ligands, so it's shifted to match a like calculated state where there is one. Every site is taken to cover 0.2 nm², to match the calculated one, to ignore its neighbours and to trap each molecule that strikes it while it's empty. Desorption follows from that by detailed balance. “At once” marks a constant over kT/h, about 10¹³ s⁻¹, where this theory fails and no spread is given. A reaction's rate is how fast an unreacted site is converted for good, if that were its only reaction. A product can fall back until its by-product leaves, or until a further step uses it up, which is assumed to take a second. Only the time that a site spends unreacted is counted, so a rate can exceed that step's. A reaction with no barrier, whose product lies below the bound molecule, is taken straight from the gas, with no wait as that molecule, so its rate is an upper limit. A layer's group that leaves as a molecule counts as lost only once it's in the gas. An H atom that splits off an arriving molecule on a metal is assumed not to return. The rate includes the wait for a molecule, so it can't exceed the collisions, and methods that all reach that limit may still differ on the barrier. Tunnelling, other conformers and a weakly bound molecule's free gliding are left out, so the spread isn't the whole error. These are single steps on an ideal face, and not rates of growth.", "celsius": [150, 250, 350], "pressures_Pa": {"precursor": 10, "inhibitor": 100, "co-reactant": 100}}, "surfaces": {"W(110)": {"is": "bare W(110)", "work_function_eV": {"r²SCAN+rVV10": 4.99}}, "SiO₂": {"is": "amorphous SiO₂ with 4.1 OH per nm²", "note": "This is one patch of 1.5 nm² of one glass, whose sites differ from each other and from other patches'. It has strained small rings, and hollows about 5 Å deep.", "slab's_band_edges_from_the_vacuum_eV": {"r²SCAN+rVV10": {"highest_filled": -8.15, "lowest_empty": -1.93}, "HSE06-D3(BJ)": {"highest_filled": -9.09, "lowest_empty": -1.75}}}}, "precursor_on_the_clean_surfaces": {"W(110)": {"cell": "1.13 nm², 64 atoms before the gas, 3×3 k-points and 510 eV", "whole_molecule": {"held_by": "4 bonds between its Hf and the face's W and 3 bonds between its Cl and the face's W", "shortest_distances_Å": {"its Hf to the face's W": 2.76, "its Cl to the face's W": 2.51}, "its_most_stretched_bond": "Hf–Cl, by 10%", "bader_charge_of_the_bound_molecule_e": -0.65, "binding_energy_eV": {"r²SCAN+rVV10": -3.09, "rev-vdW-DF2": -2.74, "optB88-vdW": -2.7, "spread": "0.39 eV (13%)"}, "vibrations": "calculated", "desorption": {"log10_prefactor_per_second_at_250_C": 17.4, "log10_rate_constant_per_second": {"r²SCAN+rVV10": [-18.1, -11.3, -6.7], "rev-vdW-DF2": [-14.0, -8.0, -3.9], "optB88-vdW": [-13.5, -7.6, -3.6], "spread": [4.6, 3.7, 3.1]}}}, "fastest_reaction_by_r²SCAN+rVV10_at_250_C": {"equation": "HfCl₄ → HfCl₃* + Cl*", "doubts": ["Some of these results are doubtful; see the notes after them."], "sort": "scission of its Hf–Cl bond", "lengths_at_its_top_Å": {"Hf–Cl, parting": 3.27}, "bader_charge_of_the_gas's_atoms_at_its_end_e": -1.16, "barrier_eV": {"r²SCAN+rVV10": 0.07, "rev-vdW-DF2": 0.12, "optB88-vdW": 0.26, "spread": "0.19 eV"}, "top_eV": {"r²SCAN+rVV10": -3.02, "rev-vdW-DF2": -2.62, "optB88-vdW": -2.44, "spread": "0.58 eV (19%)"}, "reaction_energy_eV": {"rev-vdW-DF2": -2.66, "optB88-vdW": -2.48}, "vibrations": "calculated", "log10_prefactor_per_second_at_250_C": 12.2, "notes_on_the_results": {"doubts": ["By r²SCAN+rVV10 at 250 °C its product mostly falls back, so its rate rests on the assumed further step, and would be higher if that is quicker, as when its parts move apart on the metal or one of them desorbs."]}}, "log10_rate_of_the_fastest_reaction_per_site_per_second": {"r²SCAN+rVV10": [-0.8, -0.7, -0.6], "rev-vdW-DF2": [-1.3, -1.1, -1.0], "optB88-vdW": [-3.1, -2.6, -2.2], "spread": [2.3, 1.9, 1.6]}}, "SiO₂": {"cell": "1.45 nm², 101 atoms before the gas, 1×1 k-points and 540 eV", "whole_molecule": {"held_by": "2 bonds between its Hf and the face's O and 2 hydrogen bonds between its Cl and the face's H", "shortest_distances_Å": {"its Hf to the face's O": 2.32, "its Cl to the face's H": 2.36}, "its_most_stretched_bond": "Hf–Cl, by 6%", "bader_charge_of_the_bound_molecule_e": -0.04, "binding_energy_eV": {"r²SCAN+rVV10": -1.32, "rev-vdW-DF2": -1.03, "optB88-vdW": -1.28, "HSE06-D3(BJ)": -1.36, "ωB97M-V": -1.44, "spread": "0.41 eV (31%)"}, "vibrations": "calculated", "desorption": {"log10_prefactor_per_second_at_250_C": 17.4, "log10_rate_constant_per_second": {"r²SCAN+rVV10": [3.0, 5.7, 7.6], "rev-vdW-DF2": [6.4, 8.5, 9.9], "optB88-vdW": [3.5, 6.2, 8.0], "HSE06-D3(BJ)": [2.5, 5.4, 7.3], "ωB97M-V": [1.6, 4.6, 6.7], "spread": [4.8, 3.9, 3.2]}}}, "fastest_reaction_by_r²SCAN+rVV10_at_250_C": {"equation": "O–H* + HfCl₄ → O–HfCl₃* + HCl", "sort": "exchange of its Cl with the face's O–H", "lengths_at_its_top_Å": {"O–H, parting": 1.39, "H–Cl, forming": 1.43, "Hf–O, forming": 2.1}, "barrier_eV": {"r²SCAN+rVV10": 0.59, "optB88-vdW": 0.59, "HSE06-D3(BJ)": 0.63, "ωB97M-V": 0.72}, "top_eV": {"r²SCAN+rVV10": -0.73, "rev-vdW-DF2": -0.47, "optB88-vdW": -0.69, "HSE06-D3(BJ)": -0.73, "ωB97M-V": -0.72, "spread": "0.26 eV (36%)"}, "reaction_energy_with_the_by_product_in_the_gas_eV": {"r²SCAN+rVV10": -0.56, "rev-vdW-DF2": -0.43, "optB88-vdW": -0.59, "HSE06-D3(BJ)": -0.66, "ωB97M-V": -0.67, "spread": "0.24 eV (43%)"}, "desorption_barrier_of_the_by_product_eV": {"r²SCAN+rVV10": 0.5, "rev-vdW-DF2": 0.4, "optB88-vdW": 0.49, "HSE06-D3(BJ)": 0.43, "ωB97M-V": 0.49, "spread": "0.10 eV (20%)"}, "vibrations": "calculated", "log10_prefactor_per_second_at_250_C": 12.5}, "log10_rate_of_the_fastest_reaction_per_site_per_second": {"r²SCAN+rVV10": [4.2, 4.1, 4.0], "rev-vdW-DF2": [4.1, 3.7, 3.1], "optB88-vdW": [4.2, 4.1, 4.0], "HSE06-D3(BJ)": [4.2, 4.1, 4.0], "ωB97M-V": [4.1, 4.1, 4.0], "spread": [0.1, 0.4, 0.9]}}}, "inhibitor_on_the_clean_surfaces": {"W(110)": {"cell": "1.13 nm², 64 atoms before the gas, 3×3 k-points and 510 eV", "whole_molecule": {"held_by": "2 bonds between its S and the face's W", "shortest_distances_Å": {"its S to the face's W": 2.42}, "bader_charge_of_the_bound_molecule_e": -0.2, "binding_energy_eV": {"r²SCAN+rVV10": -1.9, "rev-vdW-DF2": -1.64, "optB88-vdW": -1.55, "spread": "0.35 eV (18%)"}, "vibrations": "calculated", "desorption": {"log10_prefactor_per_second_at_250_C": 17.4, "log10_rate_constant_per_second": {"r²SCAN+rVV10": [-4.1, 0.1, 2.8], "rev-vdW-DF2": [-1.0, 2.6, 4.9], "optB88-vdW": [0.1, 3.4, 5.6], "spread": [4.2, 3.3, 2.8]}}}, "fastest_reaction_by_r²SCAN+rVV10_at_250_C": {"equation": "MeSH → SMe* + H*, by S–H scission", "doubts": ["Some of these results are doubtful; see the notes after them."], "sort": "scission of its S–H bond", "bader_charge_of_the_gas's_atoms_at_its_end_e": -1.07, "vibrations": "calculated", "notes_on_the_results": {"doubts": ["No barrier was found on the path to its product, so its rate is an upper limit."]}}, "log10_rate_of_the_fastest_reaction_per_site_per_second": {"r²SCAN+rVV10": [5.6, 5.5, 5.5], "rev-vdW-DF2": [5.6, 5.5, 5.5], "optB88-vdW": [5.6, 5.5, 5.5], "spread": [0.0, 0.0, 0.0]}, "other_reactions": [{"equation": "MeSH → CH₃S* + H*, by C–H scission"}]}, "SiO₂": {"cell": "1.45 nm², 101 atoms before the gas, 1×1 k-points and 540 eV", "whole_molecule": {"held_by": "2 hydrogen bonds between its S and the face's H", "shortest_distances_Å": {"its S to the face's H": 2.36}, "bader_charge_of_the_bound_molecule_e": 0.07, "binding_energy_eV": {"r²SCAN+rVV10": -0.67, "rev-vdW-DF2": -0.67, "optB88-vdW": -0.79, "HSE06-D3(BJ)": -0.76, "ωB97M-V": -0.65, "spread": "0.14 eV (21%)"}, "vibrations": "calculated", "desorption": {"log10_prefactor_per_second_at_250_C": 15.5, "log10_rate_constant_per_second": {"r²SCAN+rVV10": [8.9, 10.2, 11.0], "rev-vdW-DF2": [8.9, 10.2, 11.1], "optB88-vdW": [7.5, 9.1, 10.1], "HSE06-D3(BJ)": [7.8, 9.3, 10.3], "ωB97M-V": [9.1, 10.4, 11.2], "spread": [1.6, 1.3, 1.1]}}}, "fastest_reaction_by_r²SCAN+rVV10_at_250_C": {"equation": "OH* + MeSH → SMe* + H₂O", "sort": "condensation of its S–H with the face's O–H group", "lengths_at_its_top_Å": {"S–H, parting": 1.8, "O–H, parting": 1.12, "Si–S, forming": 2.46, "H–O, forming": 1.06}, "barrier_eV": {"r²SCAN+rVV10": 1.75, "rev-vdW-DF2": 1.71, "optB88-vdW": 1.85, "HSE06-D3(BJ)": 1.87, "ωB97M-V": 2.0, "spread": "0.29 eV (17%)"}, "reaction_energy_with_the_by_product_in_the_gas_eV": {"r²SCAN+rVV10": 0.76, "rev-vdW-DF2": 0.68, "optB88-vdW": 0.66, "HSE06-D3(BJ)": 0.65, "ωB97M-V": 0.76, "spread": "0.11 eV (14%)"}, "desorption_barrier_of_the_by_product_eV": {"r²SCAN+rVV10": 0.44, "rev-vdW-DF2": 0.37, "optB88-vdW": 0.46, "HSE06-D3(BJ)": 0.38, "ωB97M-V": 0.41, "spread": "0.09 eV (20%)"}, "vibrations": "calculated", "log10_prefactor_per_second_at_250_C": 10.8}, "log10_rate_of_the_fastest_reaction_per_site_per_second": {"r²SCAN+rVV10": [-12.3, -9.9, -8.2], "rev-vdW-DF2": [-11.8, -9.5, -7.8], "optB88-vdW": [-12.1, -9.7, -8.0], "HSE06-D3(BJ)": [-12.6, -10.1, -8.4], "ωB97M-V": [-14.2, -12.5, -10.4], "spread": [2.4, 3.0, 2.6]}, "other_reactions": [{"equation": "MeSH → SMe* + H*, by S–H scission, opening one of the face's Si–O bonds", "notes_on_the_results": {"doubts": ["At 250 °C its product mostly falls back.", "A path with a saddle 0.29 eV lower was passed over, for its poorer product or its other stages."]}}]}}, "inhibitor_layers": {"W(110)": {"form": "a layer of CH₃S from MeSH, held by S–W bonds (MeSH → CH₃S* + ½ H₂)", "doubts": ["Some of these results are doubtful; see the notes after them."], "molecules_in_the_cell": 12, "molecules_per_nm2": 8.1, "height_Å": 4.1, "bonds_to_the_face": {"S–W": {"for_each_molecule": 2.9, "mean_Å": 2.52}}, "share_of_the_face_hidden_from_above": 0.99, "widest_opening_from_above_Å": 0.6, "widest_opening_with_one_missing_Å": 1.8, "energy_of_adding_the_first_eV": {"r²SCAN+rVV10": -2.57, "rev-vdW-DF2": -2.37, "optB88-vdW": -2.31, "spread": "0.26 eV (10%)"}, "loss_by_heat": {"equation": "CH₃S* → CH₃* + S*", "doubts": ["Some of these results are doubtful; see the notes after them."], "top_eV": {"rev-vdW-DF2": 0.83, "optB88-vdW": 0.92}, "reaction_energy_eV": {"r²SCAN+rVV10": 0.14, "rev-vdW-DF2": 0.19, "optB88-vdW": 0.24, "spread": "0.10 eV (71%)"}, "vibrations": "calculated and estimated", "log10_rate_of_crossing_its_top_per_molecule_per_second": {"r²SCAN+rVV10": [3.7, 5.5, 6.7], "rev-vdW-DF2": [3.7, 5.5, 6.7], "optB88-vdW": [2.6, 4.6, 5.9], "spread": [1.1, 0.9, 0.8]}, "notes_on_the_results": {"doubts": ["By r²SCAN+rVV10 at 250 °C its product mostly falls back, so its rate of crossing is an upper limit on its decomposing by this path.", "A stretch of its way has no located saddle, and a higher one may lie there.", "In CH₃S* → CH₃* + S* nothing was followed to the gas. Its products lie where the path ended, which may be far above their lowest places. So the molecule may decompose nearly as fast as it crosses that top."]}}, "loss_by_H₂O": {"equation": "CH₃S* + H₂O → MeSH + OH*", "doubts": ["Some of these results are doubtful; see the notes after them."], "top_eV": {"r²SCAN+rVV10": 1.18, "rev-vdW-DF2": 1.27, "optB88-vdW": 1.28, "spread": "0.10 eV (8%)"}, "reaction_energy_with_the_by_product_in_the_gas_eV": {"r²SCAN+rVV10": 0.71, "rev-vdW-DF2": 0.74, "optB88-vdW": 0.68, "spread": "0.06 eV (8%)"}, "the_same_with_the_product_settled_to_a_lower_form_which_the_rates_do_not_use_eV": {"r²SCAN+rVV10": 0.55, "rev-vdW-DF2": 0.55, "optB88-vdW": 0.5, "spread": "0.05 eV (9%)"}, "vibrations": "calculated", "log10_rate_per_molecule_per_second": {"r²SCAN+rVV10": [-11.9, -9.4, -7.6], "rev-vdW-DF2": [-13.0, -10.2, -8.3], "optB88-vdW": [-13.1, -10.3, -8.4], "spread": [1.2, 0.9, 0.8]}, "notes_on_the_results": {"doubts": ["A stretch of its way has no located saddle, and a higher one may lie there.", "The layer is crowded, in that its weakest molecule gains 1.6 eV less than a lone one in r²SCAN+rVV10. Any one molecule's loss can relieve that, so a fast loss may only thin the layer."]}}, "notes_on_the_results": {"doubts": ["The program warned of the cell with 10 molecules (density in vacuum).", "The program warned of the cell with 11 molecules (density in vacuum).", "The program warned of the cell with 12 molecules (density in vacuum).", "The program warned of the cell with 13 molecules (density in vacuum).", "The program warned of the layer with a hole (density in vacuum)."]}}, "SiO₂": {"no_layer": "No layer was built, since by r²SCAN+rVV10 the whole molecule leaves within a second even at 100 °C, and no reaction that was found would leave a lasting product within an hour at 1 kPa and up to 400 °C."}}, "precursor_on_a_full_layer": {"W(110)": {"note": "These take the layer as given, though r²SCAN+rVV10 doesn't show it to stay at 150 or 250 or 350 °C.", "cell": "1.48 nm², with 144 atoms in the slab and its layer, 2×2 k-points and a cutoff of 510 eV", "whole_molecule": {"held_by": "no bond or hydrogen bond, going by distances", "shortest_distances_Å": {"its Hf to an inhibitor's C": 3.6}, "height_of_its_Hf_above_the_undisturbed_layer's_highest_heavy_atom_Å": 3.5, "bader_charge_of_the_bound_molecule_e": -0.08, "binding_energy_eV": {"r²SCAN+rVV10": -0.46, "rev-vdW-DF2": -0.39, "optB88-vdW": -0.56, "spread": "0.17 eV (37%)"}, "vibrations": "estimated", "desorption": {"log10_rate_constant_per_second": {"r²SCAN+rVV10": [12.3, "at once", "at once"], "rev-vdW-DF2": ["at once", "at once", "at once"], "optB88-vdW": [11.1, 12.2, 12.8]}}}, "fastest_reaction_by_r²SCAN+rVV10_at_250_C": {"equation": "HfCl₄ → HfCl₃* + Cl*, where the product has changes beyond this equation (1 of the inhibitors' C–S bonds parted and 1 Hf–C bond formed with an inhibitor's C)", "doubts": ["Some of these results are doubtful; see the notes after them."], "sort": "scission of its Hf–Cl bond", "lengths_at_its_top_Å": {"Hf–Cl, parting": 3.91}, "barrier_eV": "Its top lies below the bound state that is given.", "reaction_energy_eV": {"r²SCAN+rVV10": -0.93, "rev-vdW-DF2": -0.75, "optB88-vdW": -0.81, "spread": "0.18 eV (19%)"}, "vibrations": "from the clean face and estimated", "notes_on_the_results": {"doubts": ["By r²SCAN+rVV10 at 250 °C its product mostly falls back, so its rate rests on the assumed further step, and would be higher if that is quicker.", "Its product is a neutral HfCH₃Cl₃ with no bond to the face or the layer, which could desorb. That wasn't calculated, so its rate isn't that of anything's staying, and leaves out any escape before that product falls back.", "The search moved inhibitors by up to 2.3 Å across the face, and the energies include that. No barrier to those moves was calculated, so the layer may block more than this shows.", "Other bonds changed too, or an inhibitor was pushed up, and the energies include that."]}}, "log10_rate_of_the_fastest_reaction_per_site_per_second": {"r²SCAN+rVV10": [-3.8, -5.8, -7.1], "rev-vdW-DF2": [-6.0, -7.5, -8.5], "optB88-vdW": [-5.2, -6.9, -8.0], "spread": [2.2, 1.7, 1.4]}}}, "precursor_on_a_layer_with_one_molecule_missing": {"W(110)": {"note": "These take the layer as given, though r²SCAN+rVV10 doesn't show it to stay at 150 or 250 or 350 °C.", "cell": "1.48 nm², with 139 atoms in the slab and its layer, 2×2 k-points and a cutoff of 510 eV", "whole_molecule": {"held_by": "no bond or hydrogen bond, going by distances", "shortest_distances_Å": {"its Hf to an inhibitor's H": 2.87}, "height_of_its_Hf_above_the_undisturbed_layer's_highest_heavy_atom_Å": 3.4, "bader_charge_of_the_bound_molecule_e": -0.07, "binding_energy_eV": {"r²SCAN+rVV10": -0.44, "rev-vdW-DF2": -0.36, "optB88-vdW": -0.53, "spread": "0.17 eV (39%)"}, "vibrations": "estimated", "desorption": {"log10_rate_constant_per_second": {"r²SCAN+rVV10": [12.6, "at once", "at once"], "rev-vdW-DF2": ["at once", "at once", "at once"], "optB88-vdW": [11.5, 12.5, "at once"]}}}, "fastest_reaction_by_r²SCAN+rVV10_at_250_C": {"equation": "HfCl₄ → HfCl₃* + Cl*, where the product has changes beyond this equation (1 of the inhibitors' C–S bonds parted and 1 Hf–C bond formed with an inhibitor's C)", "doubts": ["Its way in between the inhibitors wasn't followed all the way from the gas, and may have a higher point.", "Some of these results are doubtful; see the notes after them."], "sort": "scission of its Hf–Cl bond", "lengths_at_its_top_Å": {"Hf–Cl, parting": 3.68}, "barrier_eV": "Its top lies below the bound state that is given.", "reaction_energy_eV": {"r²SCAN+rVV10": -0.69, "optB88-vdW": -0.61}, "vibrations": "from the clean face and estimated", "log10_prefactor_per_second_at_250_C": 11.3, "notes_on_the_results": {"doubts": ["By r²SCAN+rVV10 at 250 °C its product mostly falls back, so its rate rests on the assumed further step, and would be higher if that is quicker, as when its parts move apart on the metal or one of them desorbs.", "The precursor reacts much more slowly here than on the full layer. That layer's easiest path was tried here too, less the missing molecule, and did worse than there. A real gap has full layer around it, so this doesn't show that it blocks better.", "Its saddle wasn't followed down to the reactants and the products.", "Its product is a neutral HfCH₃Cl₃ with no bond to the face or the layer, which could desorb. That wasn't calculated, so its rate isn't that of anything's staying, and leaves out any escape before that product falls back.", "The search met a form of the layer that lies 0.26 eV below the one that it was given, and its energies count from that.", "The search moved inhibitors by up to 2.3 Å across the face, and the energies include that. No barrier to those moves was calculated, so the layer may block more than this shows.", "Other bonds changed too, or an inhibitor was pushed up, and the energies include that."]}}, "log10_rate_of_the_fastest_reaction_per_site_per_second": {"r²SCAN+rVV10": [-6.7, -8.1, -7.9], "rev-vdW-DF2": [-8.1, -9.2, -9.5], "optB88-vdW": [-7.7, -8.9, -8.6], "spread": [1.4, 1.1, 1.6]}, "other_reactions": [{"equation": "[CH₃S]* + HfCl₄ → Cl* + [CH₃S]HfCl₃, where the inhibitor's group is in square brackets", "doubts": ["Some of these results are doubtful; see the notes after them."], "r²SCAN+rVV10": {"reaction_energy_with_the_by_product_in_the_gas_eV": 0.66}, "notes_on_the_results": {"doubts": ["The precursor reacts much more slowly here than on the full layer. That layer's easiest path was tried here too, less the missing molecule, and did worse than there. A real gap has full layer around it, so this doesn't show that it blocks better.", "The surface without what leaves was built afresh from the undisturbed layer, which gave a lower form than the search's own. No path to that form was searched.", "In DFT its products didn't keep the equation's bonds while they lay together on the surface, so only their energy apart is given.", "The search met a form of the layer that lies 0.26 eV below the one that it was given, and its energies count from that."]}}], "notes_on_the_results": {"doubts": ["The search met a form of the layer that lies 0.26 eV below the one that it was given, and its energies count from that."]}}}, "comparison": {"about": "These are calculated steps on ideal slabs, and no forecast of whether or where a film grows, even where the methods agree. A rule that we built on such steps called 22 of 50 published cases of selective deposition rightly (44%), where always saying “no selectivity” gets 25. What follows comes from the same states as the rates above. The precursor's uptake is how often an empty site gains it for at least a second. Where the bound molecule stays that long, every collision is assumed to count, less any that a calculated saddle before that state turns back. Otherwise it's the collisions times the chance of its likeliest reaction that leaves its central atom there. It has a range where a product can fall back or carry that atom off, or where the whole molecule, if it ignored its neighbours, would fill most sites but leaves within a second, as the further step that uses that state up takes a second or no time. Where r²SCAN+rVV10 has a by-product leave within that second, its calculated exit is the further step, and gives no range. By our own criterion the inhibitor stays where a lone molecule takes the layer's form within 100 s at 100 Pa, and then can't return to the gas within a second. A form that loses an H to a metal, or an acidic one to a bare metallic nitride's N or a metal's adsorbed O (whose hop to the metal is assumed), stays instead unless it's over 0.2 eV uphill in free energy, with that H adsorbed or gone as H₂ at 0.1 Pa, and always where we lack the H's energy. The layer is then taken to be complete, unless heat removes one of its molecules, or takes one over the top of a scission on a metal (other than a β hydrogen's), within a second, which may only thin it, and the precursor then has no rate. Nor has it where a form that wouldn't last crosses such a top, or loses one of two fragments other than H, sooner than it returns to the gas. Otherwise, where no form stays the surface is taken to be clean, though a few molecules may still break there, and where only another form does, whose layer wasn't calculated, the precursor has no rate. A layer is full by our own cut-off on what a further molecule gains, and a missing molecule's site is as it was before the inhibitor came. Further bonds, cross-links and reactions of a molecule's leftover ligands are left out, and only a few sorts of loss were searched. A form that has given off a by-product is assumed not to return, though on a hydroxylated oxide it might, by taking a neighbouring OH's proton.", "the_inhibitor's_fate": {"W(110)": {"r²SCAN+rVV10": ["thins or decomposes", "thins or decomposes", "thins or decomposes"], "rev-vdW-DF2": ["thins or decomposes", "thins or decomposes", "thins or decomposes"], "optB88-vdW": ["thins or decomposes", "thins or decomposes", "thins or decomposes"]}, "SiO₂": {"r²SCAN+rVV10": ["reacts too slowly to stay", "reacts too slowly to stay", "reacts too slowly to stay"], "rev-vdW-DF2": ["reacts too slowly to stay", "reacts too slowly to stay", "reacts too slowly to stay"], "optB88-vdW": ["reacts too slowly to stay", "reacts too slowly to stay", "reacts too slowly to stay"], "HSE06-D3(BJ)": ["reacts too slowly to stay", "reacts too slowly to stay", "reacts too slowly to stay"], "ωB97M-V": ["reacts too slowly to stay", "reacts too slowly to stay", "reacts too slowly to stay"]}}, "log10_of_the_precursor's_uptake_on_W(110)_over_that_on_SiO₂": {"without the inhibitor": {"r²SCAN+rVV10": [0.0, 0.0, 0.0], "rev-vdW-DF2": [0.1, 0.4, 1.0], "optB88-vdW": [0.0, 0.0, 0.1], "spread": [0.1, 0.4, 1.0]}}, "at_250_C": {"the inhibitor": "By r²SCAN+rVV10, on W(110) the inhibitor thins or decomposes, and on SiO₂ it reacts too slowly to stay. On W(110) heat breaks up a better-held molecule of the layer in very roughly 10^-6 s (CH₃S* → CH₃* + S*, +0.1 eV), though its fragments may rejoin. What that leaves can differ from the calculated gap.", "without the inhibitor": "By r²SCAN+rVV10, on W(110) the precursor binds by 3.1 eV and stays, and is assumed to be taken up at every collision, which is an upper limit, as any barrier on its way in is left out. On SiO₂ the precursor is taken up by reacting (O–H* + HfCl₄ → O–HfCl₃* + HCl), at about 10^4 s⁻¹. Its calculated uptake is within tenfold on the two by all 3 methods. It's over 1 s⁻¹ on both by all 3 methods."}}}